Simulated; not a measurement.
{"formula": "La2SiO4(CN2)", "space_group": "P-1", "property": "band gap", "method": {"name": "HSE06, without phonons or spin–orbit coupling, but for the values that name the coupling", "program": "dft"}, "notes": ["Coordinates of k are in the reciprocal axes of the conventional cell."], "structure": {"cell": {"a": 6.55, "b": 6.817, "c": 6.833, "alpha": 86.99, "beta": 73.47, "gamma": 74.4}, "sites": [["La", "2i", 0.0471, 0.1785, 0.2148], ["La", "2i", 0.4376, 0.2658, 0.6721], ["Si", "2i", 0.4545, 0.7999, 0.8133], ["C", "2i", 0.0618, 0.6799, 0.3047], ["O", "2i", 0.2251, 0.9816, 0.8882], ["O", "2i", 0.3687, 0.1101, 0.3669], ["O", "2i", 0.3856, 0.6348, 0.697], ["O", "2i", 0.4158, 0.2734, 0.0182], ["N", "2i", 0.0228, 0.4325, 0.7601], ["N", "2i", 0.1382, 0.7988, 0.373]], "relaxed_in": "r²SCAN", "starting_structure": "a calculated one from the Open Quantum Materials Database"}, "values": {"band_gap_eV": 5.2, "gap_type": "direct", "valence_top_at": "zone-boundary point k = (0.5, 0.5, 0.5)", "conduction_bottom_at": "zone-boundary point k = (0.5, 0.5, 0.5)", "least_direct_gap_eV": 5.2, "band_gap_with_spin_orbit_eV": 5.19}, "ground_state": {"method": "r²SCAN", "program": "dft", "energy_above_hull_meV_per_atom": 0, "band_gap_eV": 4.12, "magnetic_order": "none"}, "notes_on_the_results": {"notes": ["The gap with spin–orbit coupling is HSE06's, less the 0.01 eV that the coupling takes from the gap in r²SCAN on this structure."], "on_the_method": {"known_error": "In our tests on crystals other than halides to which it gave 4 to 6 eV, HSE06 missed 14 measured band gaps by 0.4 eV on average, nearly always too narrow, and 28 edges of absorption by as much, either way."}}, "run_times": {"this_property": ["HSE06 single point with band energies (20 atoms, 3×3×3 k-mesh, bands at 8 k-points): 32 s on 16 vCPUs (AMD EPYC).", "r²SCAN+SOC single point with band energies (20 atoms, 36 k-points, with a search for the band edges over many further k-points): 17 s on 16 vCPUs (AMD EPYC).", "Together these used 13 vCPU-minutes.", "Of these, the runs added for a study of the band edges with spin–orbit coupling (methods run: r²SCAN+SOC) used 4.5 vCPU-minutes.", "A calculation may also rest on runs that weren't added for it."]}}